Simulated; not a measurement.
{"material": "amorphous SiO₂/largely crystalline HfO₂ with an oxide layer of 75% Sr and 25% In", "family": "dipole layers between amorphous silica and largely crystalline hafnia", "design": {"dopant": "Sr", "codopant": "In", "share": 25}, "added_cations_1e14_per_cm2": {"In": 1.81, "Sr": 5.44}, "method": "Learned potentials made this structure. NEP89 quenched the two films, and PET-MAD relaxed them, and then, with every mass set to 25 u, melted the middle of the stack at 5000 K, held it at 3200 K for 4.5 ps, cooled it to 1400 K in 9 ps and then to 100 K, and relaxed it. r²SCAN at 500 eV (PAW, Γ point, dipole correction) then relaxed it for up to 12 steps, towards 0.12 eV/Å. Atoms tagged 0 stayed where the potentials put them, and those tagged 2 moved as one body. The undoped stacks' and crystalline oxides' values were calculated beforehand in the DFT code, with the same PAW files. A threshold shift is the vacuum step of a blank, which is the same stack with a layer of HfO₂, less this stack's.", "check_against_measurements": "This method missed its check: for six elements, differences between mean shifts were 0.32 V off, where 0.25 was allowed and predicting no change gives 0.44. That supports a large change's direction, and not its size. The other quantities are unchecked. No measured shift was compared for In. Measured with Sr alone, in other stacks: the most negative of five caps of unknown dose (Kirsch et al., Applied Physics Letters, 2008), whose shifts were 0.25 to 0.6 V in size (Sivasubramani et al., VLSI Symposium 2007).", "limits": "There is no silicon channel, gate metal or fixed charge, and the layer was put at the interface by hand. The potentials have no explicit long-range electrostatics. PET-MAD's energies favour large dipoles more than r²SCAN's do, so it probably exaggerates differences between layers. The slab's free faces can set its gap. The melt's height is fixed by an assumed volume for each oxide, which the added thickness mostly repeats.", "note": "This is one small glass. Its step scatters from glass to glass by 0.6 to 1.2 V, depending on the layer, so only the mean of many is a prediction. A state's shares are as the DFT code divides it among the atoms, and another division would give other shares.", "zero_of_the_shifts": "The blank only adds HfO₂ to HfO₂, which should shift nothing, yet its vacuum step lies 0.26 ± 0.05 V from that of the stack with no layer, for an unknown cause. So the zero of these shifts is unsure by about that much, and those from the blank were mostly more negative than the measured ones.", "threshold_shift_of_all_cells_V": {"mean": -1.067, "standard_error": 0.08, "cells": 127, "mean_from_the_stack_with_no_layer": -0.805}, "r2SCAN": {"vacuum_step_hafnia_less_silica_eV": -0.594, "slab_gap_eV": 3.502, "highest_filled_state_shares": {"O": 0.95, "Si": 0.0, "Hf": 0.05, "In": 0.0, "Sr": 0.0}, "lowest_empty_state_shares": {"O": 0.6, "Si": 0.06, "Hf": 0.06, "In": 0.23, "Sr": 0.05}, "threshold_shift_V": -1.05, "largest_force_left_eV_per_angstrom": 1.674, "dopants": {"In": {"effective_coordination_number": 4.72, "oxygen_bond_angstrom": 2.125, "share_of_its_oxygens_on_Si": 0.62, "share_of_its_oxygens_on_Hf": 0.5}, "Sr": {"effective_coordination_number": 5.16, "oxygen_bond_angstrom": 2.556, "share_of_its_oxygens_on_Si": 0.48, "share_of_its_oxygens_on_Hf": 0.72}}, "Si_O_Si_bridges": 39, "oxygens_on_one_Si": 18, "O_O_bonds": 0}, "structure_from_the_learned_potentials": {"cell_angstrom": [10.5, 10.5, 29.0], "elements": "O Si Si O O Si Si O O Si O O Si O O O O O Si O O O O O O O O O Si O O Si O O O Si Si O O O Si O O O Si O O Si O O Si Si Si O Si O O O O Si O O Si Si Si O Si Si O O O O O O Hf O Hf Hf O O O O Hf Hf O Hf O O O O O O Hf Hf O O Hf Hf O O Hf O O Hf Hf O O O O Hf Hf O O Hf O O Hf O O O O O Hf O O Hf O Hf O Hf O O O O Hf O O O Hf O O O O Hf In O In Sr Sr O O Sr Sr O O Sr O O Sr O O", "tags": "01110100000101101000111101010101000000001111011110100011100101011101100111221122212122111222121122112212222111121121112212121211122222121122112111111111111111111", "positions_angstrom": [[0.079, 10.281, 7.642], [8.023, 5.376, 10.416], [5.235, 3.27, 13.261], [0.946, 3.838, 9.848], [1.404, 2.57, 7.438], [6.828, 2.878, 9.102], [5.028, 10.358, 7.006], [2.867, 2.865, 5.328], [10.083, 4.404, 7.662], [9.795, 4.608, 6.05], [2.537, 8.238, 8.41], [7.936, 3.988, 9.567], [1.362, 2.436, 5.817], [9.624, 6.709, 17.359], [4.638, 0.553, 11.012], [9.0, 10.304, 5.483], [8.031, 6.891, 9.818], [5.268, 10.115, 8.586], [1.043, 3.939, 8.238], [8.203, 4.44, 5.699], [8.665, 9.27, 9.427], [4.443, 4.254, 12.068], [9.425, 5.162, 11.25], [0.741, 8.991, 10.113], [4.459, 1.349, 6.703], [3.706, 9.821, 14.775], [0.972, 0.906, 5.426], [6.531, 5.451, 11.154], [0.024, 10.211, 6.005], [1.351, 4.673, 12.216], [4.045, 9.175, 6.473], [2.284, 9.886, 15.602], [6.815, 3.069, 7.482], [0.403, 8.743, 5.483], [2.076, 5.134, 7.843], [9.358, 0.05, 8.694], [3.682, 5.298, 8.065], [0.218, 3.483, 5.29], [10.279, 6.094, 5.6], [7.656, 1.917, 5.364], [7.855, 8.374, 10.53], [0.569, 5.572, 15.334], [6.738, 2.948, 12.958], [1.737, 0.505, 11.584], [0.621, 7.326, 6.224], [4.083, 5.452, 9.674], [1.346, 0.698, 15.33], [5.819, 0.11, 10.013], [8.044, 8.099, 12.175], [2.228, 7.192, 6.013], [0.553, 4.308, 16.372], [4.264, 2.882, 6.174], [7.805, 0.562, 6.228], [8.265, 0.832, 7.773], [0.434, 10.369, 10.968], [6.866, 1.37, 9.749], [5.445, 3.382, 9.809], [6.435, 10.212, 6.224], [4.238, 3.925, 7.432], [5.152, 4.715, 10.676], [4.31, 6.599, 7.312], [1.034, 6.464, 10.119], [3.308, 7.849, 7.022], [0.576, 5.116, 10.915], [1.116, 7.787, 9.126], [10.124, 0.86, 9.877], [7.058, 3.302, 5.911], [6.261, 4.806, 15.506], [6.453, 10.146, 13.622], [5.545, 3.432, 5.295], [0.199, 7.421, 7.808], [6.465, 9.238, 10.621], [9.644, 3.514, 16.355], [0.861, 5.003, 17.849], [4.25, 3.761, 22.184], [0.369, 3.764, 23.659], [3.394, 9.078, 19.08], [8.465, 10.155, 13.479], [5.666, 5.516, 21.702], [3.136, 5.511, 21.896], [2.81, 0.26, 23.707], [6.613, 2.12, 18.876], [6.914, 2.01, 23.285], [9.806, 5.448, 19.136], [8.388, 5.512, 21.897], [6.915, 9.01, 23.285], [9.861, 9.418, 17.598], [7.321, 5.557, 14.505], [8.024, 4.828, 18.606], [8.06, 7.26, 23.708], [5.619, 3.764, 23.657], [5.663, 2.014, 21.699], [2.364, 1.834, 17.029], [1.665, 9.009, 23.286], [9.949, 3.494, 19.846], [4.474, 3.903, 20.069], [1.665, 5.51, 23.287], [4.252, 7.262, 22.186], [1.675, 10.325, 19.701], [9.712, 7.264, 20.056], [1.665, 2.01, 23.285], [0.369, 0.264, 23.658], [9.062, 9.304, 15.16], [9.502, 3.761, 22.185], [9.501, 7.263, 22.185], [0.368, 7.266, 23.661], [0.414, 2.015, 21.701], [4.669, 8.796, 17.517], [9.802, 10.051, 12.072], [4.743, 7.47, 16.043], [8.004, 2.962, 17.723], [3.137, 9.01, 21.897], [3.023, 6.501, 16.325], [9.828, 0.515, 16.167], [8.06, 0.26, 23.707], [4.348, 1.99, 17.261], [8.349, 8.15, 16.916], [4.446, 0.203, 19.935], [2.81, 7.258, 23.709], [3.136, 2.013, 21.896], [2.44, 2.332, 18.985], [8.387, 9.012, 21.897], [1.166, 7.043, 16.762], [2.811, 3.76, 23.71], [4.166, 7.546, 20.024], [9.501, 0.262, 22.184], [5.701, 5.796, 16.659], [0.652, 1.733, 19.666], [4.135, 2.081, 13.383], [4.25, 0.262, 22.184], [5.618, 0.265, 23.657], [0.416, 5.516, 21.702], [8.387, 2.012, 21.895], [5.618, 7.264, 23.66], [0.141, 9.046, 19.489], [0.415, 9.014, 21.701], [9.586, 0.274, 20.05], [1.634, 7.947, 18.541], [6.916, 5.51, 23.286], [5.666, 9.014, 21.702], [7.306, 8.283, 18.475], [0.329, 1.547, 17.682], [8.061, 3.76, 23.709], [4.634, 2.171, 19.285], [4.525, 0.069, 13.005], [2.681, 10.267, 17.15], [6.682, 7.392, 13.618], [2.755, 5.33, 14.096], [8.858, 3.666, 13.882], [6.707, 8.194, 15.624], [4.694, 7.152, 14.013], [7.014, 10.162, 19.846], [2.754, 2.455, 11.17], [1.418, 8.544, 15.477], [6.938, 3.492, 16.156], [5.802, 0.323, 16.201], [8.102, 1.029, 16.996], [1.843, 3.43, 15.92], [5.816, 5.914, 19.29], [5.004, 4.225, 14.594], [9.104, 1.28, 14.364]]}, "structure_after_r2SCAN": {"cell_angstrom": [10.5, 10.5, 29.0], "elements": "O Si Si O O Si Si O O Si O O Si O O O O O Si O O O O O O O O O Si O O Si O O O Si Si O O O Si O O O Si O O Si O O Si Si Si O Si O O O O Si O O Si Si Si O Si Si O O O O O O Hf O Hf Hf O O O O Hf Hf O Hf O O O O O O Hf Hf O O Hf Hf O O Hf O O Hf Hf O O O O Hf Hf O O Hf O O Hf O O O O O Hf O O Hf O Hf O Hf O O O O Hf O O O Hf O O O O Hf In O In Sr Sr O O Sr Sr O O Sr O O Sr O O", "tags": "01110100000101101000111101010101000000001111011110100011100101011101100111221122212122111222121122112212222111121121112212121211122222121122112111111111111111111", "positions_angstrom": [[0.079, 10.281, 7.642], [7.954, 5.384, 10.243], [5.164, 3.554, 13.27], [0.927, 3.92, 9.873], [1.404, 2.57, 7.438], [6.85, 2.829, 9.087], [5.028, 10.358, 7.006], [2.867, 2.865, 5.328], [10.083, 4.404, 7.662], [9.795, 4.608, 6.05], [2.537, 8.238, 8.41], [7.974, 3.92, 9.534], [1.362, 2.436, 5.817], [9.518, 7.759, 17.001], [4.661, 0.561, 10.955], [9.0, 10.304, 5.483], [7.866, 6.82, 9.484], [5.268, 10.115, 8.586], [1.043, 3.939, 8.238], [8.203, 4.44, 5.699], [8.69, 9.216, 9.299], [4.391, 4.235, 11.957], [9.36, 5.293, 11.086], [0.682, 9.029, 10.125], [4.459, 1.349, 6.703], [3.607, 10.47, 14.708], [0.972, 0.906, 5.426], [6.519, 5.363, 11.065], [0.024, 10.211, 6.005], [1.137, 5.045, 12.29], [4.045, 9.175, 6.473], [2.297, 10.982, 15.429], [6.815, 3.069, 7.482], [0.403, 8.743, 5.483], [2.076, 5.134, 7.843], [9.358, 0.05, 8.694], [3.682, 5.298, 8.065], [0.218, 3.483, 5.29], [10.279, 6.094, 5.6], [7.656, 1.917, 5.364], [7.841, 8.273, 10.312], [0.491, 6.695, 14.976], [6.725, 3.071, 13.37], [1.768, 0.467, 11.538], [0.621, 7.326, 6.224], [4.091, 5.457, 9.644], [1.664, 1.901, 14.959], [5.843, 0.084, 10.005], [8.215, 7.883, 11.831], [2.228, 7.192, 6.013], [0.527, 5.468, 16.051], [4.264, 2.882, 6.174], [7.805, 0.562, 6.228], [8.265, 0.832, 7.773], [0.405, 10.431, 10.954], [6.929, 1.331, 9.781], [5.458, 3.315, 9.746], [6.435, 10.212, 6.224], [4.238, 3.925, 7.432], [5.134, 4.639, 10.576], [4.31, 6.599, 7.312], [1.065, 6.55, 10.09], [3.308, 7.849, 7.022], [0.508, 5.231, 10.833], [1.104, 7.853, 9.107], [10.091, 0.903, 9.852], [7.058, 3.302, 5.911], [5.993, 5.577, 15.253], [6.653, 10.543, 13.171], [5.545, 3.432, 5.295], [0.199, 7.421, 7.808], [6.478, 9.164, 10.535], [9.622, 4.686, 16.139], [0.863, 6.191, 17.508], [4.157, 4.858, 21.818], [0.275, 4.86, 23.292], [3.343, 10.126, 18.788], [8.489, 11.282, 13.17], [5.573, 6.613, 21.335], [3.043, 6.608, 21.53], [2.717, 1.356, 23.341], [6.684, 3.033, 18.593], [6.821, 3.107, 22.918], [9.705, 6.564, 18.741], [8.294, 6.608, 21.53], [6.822, 10.106, 22.918], [9.73, 10.471, 17.335], [6.971, 6.269, 14.157], [7.896, 5.987, 18.275], [7.966, 8.356, 23.342], [5.526, 4.861, 23.29], [5.57, 3.11, 21.333], [2.43, 3.024, 16.722], [1.572, 10.105, 22.92], [9.744, 4.452, 19.204], [4.444, 4.994, 19.706], [1.572, 6.606, 22.921], [4.158, 8.358, 21.819], [1.61, 11.413, 19.388], [9.634, 8.352, 19.691], [1.572, 3.107, 22.918], [0.276, 1.36, 23.292], [8.73, 10.492, 14.95], [9.409, 4.858, 21.818], [9.408, 8.359, 21.818], [0.275, 8.362, 23.294], [0.321, 3.111, 21.335], [4.549, 9.666, 17.254], [9.71, 10.33, 12.071], [4.663, 8.573, 15.631], [8.111, 4.042, 17.608], [3.044, 10.107, 21.53], [2.809, 7.784, 15.705], [9.934, 1.488, 15.856], [7.967, 1.356, 23.341], [4.394, 3.174, 16.98], [8.224, 9.195, 16.639], [4.382, 1.278, 19.591], [2.716, 8.354, 23.343], [3.043, 3.109, 21.529], [2.446, 3.42, 18.684], [8.294, 10.108, 21.53], [1.03, 8.207, 16.404], [2.718, 4.857, 23.344], [4.053, 8.575, 19.717], [9.407, 1.358, 21.817], [5.226, 6.63, 16.195], [0.658, 2.771, 19.306], [4.271, 2.241, 13.592], [4.157, 1.358, 21.817], [5.525, 1.362, 23.291], [0.323, 6.612, 21.336], [8.294, 3.109, 21.528], [5.525, 8.361, 23.294], [0.074, 10.129, 19.172], [0.322, 10.111, 21.334], [9.526, 1.368, 19.687], [1.566, 9.068, 18.172], [6.822, 6.606, 22.92], [5.572, 10.111, 21.335], [7.191, 9.292, 18.196], [0.414, 2.574, 17.302], [7.968, 4.856, 23.343], [4.679, 3.249, 19.002], [4.583, 0.126, 12.883], [2.73, 11.442, 16.927], [6.816, 8.252, 13.326], [2.715, 6.347, 13.757], [8.762, 4.665, 13.762], [6.684, 8.875, 15.391], [4.684, 8.46, 13.429], [6.935, 11.163, 19.534], [2.016, 2.666, 12.528], [1.032, 9.99, 15.392], [6.84, 4.467, 16.071], [5.966, 1.818, 15.882], [8.262, 2.233, 16.542], [1.827, 4.587, 15.588], [5.67, 7.014, 18.872], [4.824, 4.759, 14.374], [9.588, 2.282, 13.915]]}, "run_times": ["melt and quench of 2 cells with the learned potential PET-MAD, 64 runs (161 atoms): 3,834 to 8,552 s each on 4 vCPUs (AMD EPYC).", "r²SCAN relaxation, 128 runs (161 atoms): 103 to 1,333 s each on 16 vCPUs (AMD EPYC, Intel Xeon).", "HSE06 single point, 4 runs (161 atoms): 414 to 574 s each on 16 vCPUs (AMD EPYC)."]}